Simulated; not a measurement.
{"formula": "ScNiSi2", "space_group": "Immm", "property": "plasma frequency and Fermi velocity", "method": {"name": "r²SCAN", "program": "The DFT code and BoltzTraP2 26.3.1", "known_error": "In our tests on 28 metals, its plasma frequencies missed the measured ones by 13% in the median and were mostly too high, most of all in the magnets Fe and FeSn, at 1.7 and 2.6 times the measured."}, "notes": ["BoltzTraP2 interpolated the bands from 372 irreducible k-points. The sums over the Fermi surface are at 300 K, without spin–orbit coupling. The plasma frequency is Drude's, unscreened. All electrons are taken to have one mean free path λ, which isn't calculated. Correlations that make electrons heavier are left out."], "structure": {"cell": {"a": 3.903, "b": 8.039, "c": 14.989}, "sites": [["Sc", "4g", 0, 0.2378, 0], ["Sc", "4i", 0, 0, 0.203], ["Ni", "8l", 0, 0.251, 0.3523], ["Si", "4i", 0, 0, 0.42], ["Si", "4j", 0.5, 0, 0.0759], ["Si", "8l", 0, 0.3428, 0.1991]], "relaxed_in": "r²SCAN", "starting_structure": "a calculated one from the Alexandria database"}, "values": {"plasma_frequency_eV": 3.67, "rms_fermi_velocity_1e5_m_per_s": 4.51, "resistivity_times_mean_free_path_1e-16_ohm_m2": 18.3, "lowest_plasma_frequency_eV": 2.88, "highest_plasma_frequency_eV": 4.2, "resistivity_times_mean_free_path_along_best_axis_1e-16_ohm_m2": 14.1, "resistivity_times_mean_free_path_along_worst_axis_1e-16_ohm_m2": 26.4}, "ground_state": {"method": "r²SCAN", "program": "dft", "energy_above_hull_meV_per_atom": 24, "magnetic_order": "none"}, "notes_on_the_results": {"notes": ["The plasma frequency is 4.20 eV along a, 3.80 along c and 2.88 along b, with a root mean square of 3.67. On their own k-mesh, these sums have 0.37 states per eV and atom at the Fermi level.", "The resistivity times λ is 14.1 × 10⁻¹⁶ Ω m² along a, 18.2 along c and 26.4 along b, with a harmonic mean of 18.3.", "The remaining notes are on the crystal's structure and ground state.", "The crystal lies 24 meV per atom above another structure of this formula, one built by analogy with a form of LuNiSi₂, in space group Cmcm."]}, "run_times": {"this_property": ["r²SCAN single point with band energies, 5 runs (16 atoms, 192 k-points): from 9 s (bands at 60 k-points) to 30 s (bands at 320 k-points) on 16 vCPUs (AMD EPYC), summing to 93 s.", "BoltzTraP2, band interpolation and Boltzmann transport, 3 runs (16 atoms, 6 bands): from 5 s (60 irreducible k-points) to 7 s (372 irreducible k-points) on 4 vCPUs (AMD EPYC), summing to 17 s.", "Together these used 26 vCPU-minutes."]}}